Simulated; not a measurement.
{"formula": "AgCr2Se4", "space_group": "Fd-3m", "property": "lattice thermal conductivity", "of": {"temperature_K": 300}, "method": {"name": "the phonons' Boltzmann equation with three-phonon, four-phonon and isotope scattering but none by electrons or spins, and wave-like tunnelling between branches, on forces from r²SCAN", "program": "The DFT code, phono3py 4.13 and FourPhonon 1.3, with our own scripts for the force constants", "known_error": "In our test on six metals, against the lattice's part in published calculations that have the electrons' scattering, three came within 15% and three were about 2 to 4 times too high, and four carbides and nitrides that we checked for their high values were 4 to 9 times too high."}, "notes": ["The crystal is taken as perfectly ordered, and any mixing of its elements on one kind of site, as in a solid solution, would usually lower the conductivity, and greatly if their masses differ widely.", "The conductivity is a mean over directions, for the perfect lattice as it is at 0 K, whether or not that survives to this temperature.", "The force constants were fitted to the forces in 44 randomly displaced supercells, without the long-range forces of Born charges, which need a gap.", "The forces are those of the ferromagnetic state that was calculated, at 0 K. Heat that the spins carry is left out, and so is their scattering of phonons. That scattering would lower the lattice's part, above all where the spins are disordered.", "In r²SCAN the crystal has no gap, or one of under 0.1 eV. Heat that electrons carry, which is most of a good metal's, is left out, and so is their scattering of phonons. In our test, InAs, InSb and black phosphorus, whose calculated gaps are under 0.1 eV, came within 13% of their measured conductivities. Cu, TiC and θ-TaN came within 15% of the lattice's part in published calculations that have that scattering, but W was 4 times as high. Al was about 2 to 3.5 times as high as published even without it. TiN, HfN, TaC and NbC, which were checked for their high values, were 4 to 9 times as high as published lattice parts.", "The strongest bonds set the cubic forces' share, which says little of a loosely held atom.", "The carriers' medians are weighted by the heat that each mode carries, and that of the free path needn't be the product of the other two. These medians follow whichever modes still carry the heat, so more scattering can raise them.", "Branches are counted from the lowest at each wavevector.", "The phonons' mesh has 729 wavevectors, and a listed mode's share of the heat is that of all its equivalent wavevectors together. The modes nearest Γ also stand for the longer waves that the mesh misses, so their shares, and those of the lowest frequencies, depend on the mesh.", "Tunnelling between branches is in the conductivity, and is left out of the shares of the heat and of the medians.", "The heat capacity and the diffusivity too are the vibrations' alone.", "The supercells' electrons are smeared by 0.2 eV, which weakens any anomaly that comes from the Fermi surface.", "Wavevectors q are in the reciprocal axes of the conventional cell.", "The remaining notes are on the crystal's structure and ground state.", "Without a U, r²SCAN can turn an insulating sulfide or selenide with moments into a metal, as r²SCAN did GaV₄S₈ in our tests, though most such metals had no gap in HSE06 either.", "r²SCAN can give a metal moments that are too large, or that the real one lacks, and can choose the wrong order."], "caution": "Some of these results are doubtful; see the notes after them.", "values": {"conductivity_W_per_m_K": 5.0, "isotopically_pure_conductivity_W_per_m_K": 5.0, "conductivity_in_100_nm_grains_W_per_m_K": 2.8, "frequency_below_which_heat_is_carried_in_100_nm_grains_cm-1": {"50%": 45, "90%": 126}, "percent_of_heat_by_the_lowest_three_branches_in_100_nm_grains": 65, "lattice_thermal_diffusivity_mm2_per_s": 2.7, "isochoric_heat_capacity_MJ_per_m3_K": 1.81, "heat_carriers": {"median_free_path_nm": 91, "median_speed_km_per_s": 1.8, "median_lifetime_ps": 30, "percent_of_heat_capacity_that_carries_half_the_heat": 0.75}, "frequency_below_which_heat_is_carried_cm-1": {"50%": 33, "90%": 103}, "percent_of_heat_by_frequency_cm-1": {"0 to 20": 19, "20 to 40": 41, "40 to 60": 20, "60 to 80": 4, "80 to 100": 6, "100 to 120": 4, "120 to 140": 3, "over 140": 4}, "percent_of_heat_by_branch": {"1": 23, "2": 30, "3": 27, "4": 2, "5": 1, "6": 0, "7 to 42": 17}, "modes_that_carry_the_most_heat": [{"branch": 3, "at": "q = (1/9, 1/9, 1/9)", "equivalent_wavevectors": 8, "frequency_cm-1": 25, "speed_km_per_s": 4.1, "lifetime_ps": 99, "percent_of_heat": 9.4}, {"branch": 3, "at": "q = (1/3, 1/9, 1/9)", "equivalent_wavevectors": 24, "frequency_cm-1": 45, "speed_km_per_s": 3.6, "lifetime_ps": 27, "percent_of_heat": 4.2}, {"branch": 1, "at": "q = (1/9, 1/9, 1/9)", "equivalent_wavevectors": 8, "frequency_cm-1": 10, "speed_km_per_s": 1.6, "lifetime_ps": 250, "percent_of_heat": 3.8}, {"branch": 2, "at": "q = (1/9, 1/9, 1/9)", "equivalent_wavevectors": 8, "frequency_cm-1": 10, "speed_km_per_s": 1.6, "lifetime_ps": 250, "percent_of_heat": 3.8}, {"branch": 3, "at": "q = (2/9, 0, 0)", "equivalent_wavevectors": 6, "frequency_cm-1": 27, "speed_km_per_s": 3.8, "lifetime_ps": 62, "percent_of_heat": 3.6}, {"branch": 2, "at": "q = (2/9, 2/9, 0)", "equivalent_wavevectors": 12, "frequency_cm-1": 19, "speed_km_per_s": 1.9, "lifetime_ps": 130, "percent_of_heat": 3.2}, {"branch": 3, "at": "q = (2/9, 2/9, 0)", "equivalent_wavevectors": 12, "frequency_cm-1": 39, "speed_km_per_s": 3.7, "lifetime_ps": 35, "percent_of_heat": 3.2}, {"branch": 2, "at": "q = (1/3, 1/9, 1/9)", "equivalent_wavevectors": 24, "frequency_cm-1": 21, "speed_km_per_s": 1.7, "lifetime_ps": 82, "percent_of_heat": 2.9}], "heat_capacity_weighted_anharmonic_linewidth_percent_of_frequency": 1.2, "cubic_forces_at_classical_thermal_displacements_percent_of_harmonic": 20, "four_phonon_percent_of_heat_carrying_phonons_scattering": 10, "tunnelling_percent_of_conductivity": 4}, "structure": {"origin_choice": 2, "cell": {"a": 10.673}, "sites": [["Ag", "8a", 0.125, 0.125, 0.125], ["Cr", "16d", 0.5, 0.5, 0.5], ["Se", "32e", 0.2634, 0.2634, 0.2634]], "relaxed_in": "r²SCAN", "starting_structure": "a calculated one, made by putting other elements into a structure from the Materials Project or the Crystallography Open Database and relaxing it with the learned potential PET-OMat"}, "ground_state": {"method": "r²SCAN", "program": "dft", "energy_above_hull_meV_per_atom": 0, "magnetic_order": "ferromagnetic"}, "notes_on_the_results": {"notes": ["Its phonons live so long that scattering by electrons, which is left out, may well dominate. So the conductivity may be several times too high, and fall too fast with temperature.", "The conductivity would be 10% higher without four-phonon scattering, and 1% lower in the relaxation-time approximation.", "Our own correction for the longest sound waves, which phono3py's mesh samples poorly, gives 13% of the conductivity.", "The grains' walls are taken to scatter every phonon. The conductivity in grains includes 0.18 W/(m K) of tunnelling, which was calculated again with the walls' scattering added to the modes' widths.", "Tunnelling isn't calculated again for the mean values without four-phonon scattering and with one isotope of each element, but is held at 0.19 W/(m K).", "By the fitted force constants, the lowest optical mode at Γ is 75 cm⁻¹, with 47% of its kinetic energy on Ag, 40% on Se and 13% on Cr; and the lowest mode of the waves that double the cell, at L, is 36 cm⁻¹, moving the atoms mostly across the wavevector, with 61% of its kinetic energy on Se, 20% on Cr and 19% on Ag. Under 40 cm⁻¹ the fit can be off by tens of cm⁻¹, and can hide a weak instability. A mode can be low because its atoms are heavy, so these shares needn't show which atom is held most loosely.", "A separate calculation of its harmonic spectrum, by frozen waves, found no imaginary mode at its own wavevectors."]}, "run_times": {"this_property": ["Drawing of randomly displaced supercells: 1 s on 4 vCPUs (AMD EPYC).", "r²SCAN single point, 48 runs (spin-polarised): from 52 s (42 atoms, 24 k-points) to 2.9 min (70 atoms, 30 k-points) on 16 vCPUs (AMD EPYC), summing to 85 min.", "phono3py and FourPhonon, phonon Boltzmann transport with three-phonon scattering and randomly sampled four-phonon processes, after a fit of force constants to given forces (14 atoms, 729 three-phonon q-points): 2.0 min on 16 vCPUs (AMD EPYC).", "Together these used 23 vCPU-hours."]}}